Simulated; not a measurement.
{"formula": "K4BeAs2", "space_group": "R-3m", "property": "dielectric response", "method": {"name": "r²SCAN perturbation theory for the field, and r²SCAN+rVV10 finite displacements for the vibrations, at 0 K", "program": "dft", "known_error": "In our tests against measurements, in r²SCAN, electronic permittivities of main-group and closed-shell compounds were typically 4% too high (65 crystals), and static ones under 20 were 4% off (85, mostly measured at room temperature)."}, "notes": ["In our tests on crystals that have gaps under 1.5 eV and no Pb or Bi, the electronic permittivity was up to 40% off.", "The indices and the reflectance, at normal incidence, hold well below the gap and above the vibrations, and the polarisability is by Clausius and Mossotti's relation. A single permittivity is a mean over directions, and the single index and the reflectance follow from the mean electronic permittivity. The principal indices are listed lowest first, and the birefringence is their spread.", "Tensors have x along a and y in the plane of a and b, and a Born tensor is that of the atom at its site's listed position, with a row for each direction of the field. An element's sites are numbered in the structure's order.", "The listed frequencies are harmonic, at Γ and transverse, with each degenerate set given once. Stability away from Γ wasn't calculated.", "The remaining notes are on the crystal's structure and ground state.", "The gap in r²SCAN+rVV10 is typically 20 to 30% too narrow, by our tests."], "caution": "Some of these results are doubtful; see the notes after them.", "values": {"static_permittivity": 7.57, "electronic_permittivity": 4.2, "ionic_permittivity": 3.38, "refractive_index": 2.05, "principal_refractive_indices": [1.974, 1.974, 2.19], "birefringence": 0.215, "reflectance_below_the_gap": 0.118, "electronic_polarisability_Å3_per_formula_unit": 29.0, "static_permittivity_tensor": [[6.43, 0, 0], [0, 6.43, 0], [0, 0, 9.86]], "electronic_permittivity_tensor": [[3.9, 0, 0], [0, 3.9, 0], [0, 0, 4.8]], "born_charges_e": [{"site": "K1", "mean": 1.02, "tensor": [[0.89, 0, 0], [0, 0.89, 0], [0, 0, 1.29]]}, {"site": "K2", "mean": 0.93, "tensor": [[1.05, 0, 0], [0, 1.05, 0], [0, 0, 0.68]]}, {"site": "Be", "mean": 0.18, "tensor": [[-0.68, 0, 0], [0, -0.68, 0], [0, 0, 1.88]]}, {"site": "As", "mean": -2.04, "tensor": [[-1.6, 0, 0], [0, -1.6, 0], [0, 0, -2.91]]}], "infrared_active_frequencies_cm-1": [73, 103, 124, 128, 317, 796], "permittivity_that_each_adds": [1.09, 0.33, 1.29, 0.54, 0.07, 0.06], "other_optical_frequencies_cm-1": [40, 76, 115, 119, 137, 228], "highest_polar_longitudinal_frequency_cm-1": 810}, "structure": {"cell": {"a": 5.631, "c": 25.733}, "sites": [["K", "6c", 0, 0, 0.2085], ["K", "6c", 0, 0, 0.3756], ["Be", "3a", 0, 0, 0], ["As", "6c", 0, 0, 0.0803]], "relaxed_in": "r²SCAN+rVV10", "starting_structure": "a measured one from the Crystallography Open Database"}, "ground_state": {"method": "r²SCAN+rVV10", "program": "dft", "energy_above_hull_meV_per_atom": 0, "magnetic_order": "none"}, "notes_on_the_results": {"notes": ["The least direct gap is only 1.33 eV in r²SCAN+rVV10, whose gaps are usually too narrow, so the electronic permittivity and the figures that grow with it may be too large. In our tests r²SCAN's ε∞ was 7% above measurement in GaAs, but 29% in Cu₂O, whose band edge has d states.", "Of the 3.38 that the ions add to the mean permittivity, 1.29 comes from the vibration at 124 cm⁻¹ (kinetic energy 57% K and 43% As), 1.09 from that at 73 cm⁻¹ (68% K and 30% As) and 0.54 from that at 128 cm⁻¹ (82% K and 17% As). The polar vibrations' mean frequency, weighted by what each adds and taken over inverse squares, is 98 cm⁻¹.", "The lowest optical vibration's kinetic energy is 69% As and 31% K, and the highest one's 94% Be.", "The structure's symmetry forbids piezoelectricity."]}, "run_times": {"this_property": ["r²SCAN+rVV10 finite-difference Γ-point phonons with their ground state (7 atoms, 108 k-points): 27 s on 16 vCPUs (AMD EPYC).", "r²SCAN DFPT permittivity and Born charges with their ground state (7 atoms, 108 k-points, further k-points of its own for the field's response): 14 s on 16 vCPUs (AMD EPYC).", "Together these used 11 vCPU-minutes."]}}